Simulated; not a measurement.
{"formula": "K3LaBi2S6", "space_group": "C2/m", "property": "relaxed structure and formation energy", "method": {"name": "r²SCAN+rVV10", "program": "dft"}, "notes": ["A learned potential took the relaxation's first steps, and DFT finished it. No distortion of lower symmetry was looked for, except any that an order of spins or orbitals brings, so the crystal may be unstable against one.", "The values with spin–orbit coupling rest on a further run, with no atom moved. All the others leave it out. In our tests on four compounds of Pb, formation energies lay 0.12 eV per atom below measured enthalpies on average without the coupling, and 0.03 below with it.", "The hull is built from a list of measured and predicted phases of these elements, in the same method. Most of those were relaxed by a learned potential and then loosely by DFT, which in a few left the potential's cell as it was.", "Without spin–orbit coupling, which lowers free atoms of Tl, Pb, Bi and Po, the cohesive energy is too high.", "A label such as K1 counts that element's sites, in the structure's order.", "The formation energy is relative to bcc K, double hcp La, rhombohedral Bi and orthorhombic S₈.", "Our list of phases has no other structure of this formula, so none was compared.", "Without spin–orbit coupling, the gap in r²SCAN+rVV10 of a compound of Pb, Bi or Po can be far wider than the real one, as it is in PbTe and Bi₂Te₃.", "With spin–orbit coupling a gap in r²SCAN+rVV10 is usually too narrow, so it needn't be nearer the real one than the gap without."], "structure": {"cell": {"a": 7.21, "b": 12.488, "c": 7.691, "beta": 108.22}, "sites": [["K", "2a", 0, 0, 0], ["K", "4g", 0, 0.3327, 0], ["La", "2d", 0, 0.5, 0.5], ["Bi", "4h", 0, 0.1667, 0.5], ["S", "4i", 0.2328, 0, 0.7137], ["S", "8j", 0.2403, 0.3307, 0.7132]], "relaxed_in": "r²SCAN+rVV10", "before_relaxation": {"source": "a calculated one from the Alexandria database", "space_group": "C2/m", "cell": {"a": 7.28, "b": 12.608, "c": 7.801, "beta": 108.11}, "sites": [["K", "2a", 0, 0, 0], ["K", "4g", 0, 0.3318, 0], ["La", "2d", 0, 0.5, 0.5], ["Bi", "4h", 0, 0.1665, 0.5], ["S", "4i", 0.2328, 0, 0.7104], ["S", "8j", 0.2385, 0.3314, 0.7097]]}}, "values": {"formation_energy_eV_per_atom": -1.373, "energy_above_hull_meV_per_atom": 0, "cohesive_energy_eV_per_atom": 3.92, "band_gap_eV": 2.66, "gap_is_direct": true, "least_direct_gap_eV": 2.66, "density_g_per_cm3": 4.38, "volume_Å3_per_atom": 27.4, "magnetic_order": "none", "formation_energy_with_spin_orbit_eV_per_atom": -1.313, "band_gap_with_spin_orbit_eV": 2.04, "least_direct_gap_with_spin_orbit_eV": 2.04, "dimensions_of_bonding": 3, "is_polar": false, "nearest_neighbours_Å": {"Bi–S": 2.85, "La–S": 2.9, "K–S": 3.15}, "neighbours": {"K1": "6 S (2 at 3.16 and 4 at 3.20 Å) [KS₆ octahedron, angles 81 to 99°]", "K2": "6 S (2 at 3.15 and 4 at 3.20 Å) [KS₆ octahedron, angles 81 to 99°]", "La": "6 S at 2.90 Å [LaS₆ octahedron, angles 86 to 94°]", "Bi": "6 S at 2.85 Å [BiS₆ octahedron, angles 86 to 93°]", "S1": "2 Bi at 2.85 Å, 1 La at 2.90 Å and 3 K (1 at 3.16 and 2 at 3.20 Å)", "S2": "2 Bi at 2.85 Å, 1 La at 2.90 Å and 3 K (1 at 3.15 and 2 at 3.20 Å)"}, "lowest_mixture_of_other_formulas": [{"formula": "KBiS2", "space_group": "R-3m", "share_of_atoms": 0.667, "formation_energy_eV_per_atom": -0.952, "structure_is_from": "the Materials Project"}, {"formula": "KLaS2", "space_group": "R-3m", "share_of_atoms": 0.333, "formation_energy_eV_per_atom": -2.205, "structure_is_from": "the Materials Project"}], "energy_above_that_mixture_meV_per_atom": -4}, "notes_on_the_results": {"notes": ["Through its 6 S, La shares edges with 6 Bi. Through its 6 S, Bi shares edges with 3 La and 3 Bi. That count leaves out K.", "No moments survive from a start with parallel spins.", "The band gap is direct, at the zone-boundary point k = (0, 0, 0.5). The valence bands are as high at Γ, to within 0.01 eV. Here k is in the reciprocal axes of the conventional cell."], "on_the_method": {"known_error": "On compounds with a large volume per atom in our tests, it missed measured formation enthalpies by 0.06 eV per atom and volumes by 1.7% on average. Its competing phases and elements may have used any of our builds. Put on one zero, their energies agreed within 0.13 meV per atom in nine of ten, but about one magnetic run in fifty ended in another state."}}, "run_times": {"relaxation_and_ground_state": ["The learned potential PET-MAD, first guess at the structure, which DFT may not use (12 atoms): 8 s on 4 vCPUs (AMD EPYC).", "r²SCAN+rVV10 single point, 2 runs (12 atoms): 11 s (3×3×3 k-mesh) and 14 s (30 k-points, spin-polarised) on 4 vCPUs (Intel Xeon).", "r²SCAN+rVV10 single point (12 atoms, 5×5×5 k-mesh): 8 s on 16 vCPUs (Intel Xeon).", "r²SCAN+rVV10 relaxation (12 atoms, 30 k-points, 5 steps): 10 s on 16 vCPUs (AMD EPYC).", "r²SCAN+rVV10 single point with band energies, 2 runs (12 atoms, 30 k-points): 6 s (bands at 76 k-points) and 7 s (bands at 40 k-points) on 16 vCPUs (AMD EPYC).", "r²SCAN+rVV10+SOC single point with band energies, 2 runs (12 atoms, 3×3×3 k-mesh): 11 s (with a search for the band edges over many further k-points) and 12 s (bands at 9 k-points) on 16 vCPUs (AMD EPYC).", "Together these used 17 vCPU-minutes."]}}